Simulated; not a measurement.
{"conductor": "Ru (hcp)", "boundary": "Σ7 (0001) twist boundary", "disorientation_deg": 21.8, "guest": "Ag", "series": ["The resistance that guests add to the Σ7 (0001) twist boundary of Ru (hcp)", "The resistance that Ag adds to conductors' grain boundaries"], "method": "Landauer transmission at zero bias between two semi-infinite perfect crystals, from plane-wave PAW DFT in our DFT code, in r²SCAN, PBEsol and LAK (the meta-GGA of Lebeda, Aschebrock and Kümmel), all on one structure. The junction's potential comes from a slab of 161 atoms, with about 15 Å or more of each crystal, k-points that span 38 Å or more, a Gaussian smearing of 0.1 eV and no search for lower electronic states. Each crystal's potential comes from a bulk run of its own. The plane waves fade out smoothly around 450 eV in r²SCAN, 360 eV in PBEsol and 570 eV in LAK. The conductance per area, G, is averaged over the electrons' energies at 300 K, with the atoms at rest, and is summed over 670 inequivalent k-points in r²SCAN, which the program refined. With G₁ and G₂ the perfect crystals' ballistic conductances, the specific resistance is 1/G − (1/G₁ + 1/G₂)/2, a formula that takes the arriving electrons' directions to be randomised. 1 fΩ m² is 10⁻¹⁵ Ω m². Those sizes and methods are of the cell with 2.26 guests per nm². The clean boundary has the same cutoffs, in its own repeat.", "structure_found_by": "The clean boundary is flat, ordered and at 0 K. 5,149 trials on interatomic potentials, ranked by the learned potential PET-MAD, proposed its forms. r²SCAN relaxed the best in a periodic bicrystal, whose boundaries are about 13 Å apart, and this is the lowest that ended soundly, or the simplest that ties with it. It was then set between two perfect crystals at r²SCAN's lattice, which were held at the offset of that bicrystal's grains, and r²SCAN relaxed the 17 Å between them again, in a slab with about 7 Å or more of each. At 0.75 guests per nm², a learned potential proposed the guest's sites, r²SCAN relaxed 6 of them, and the lowest sound one was taken. Each denser cell starts from that site in a smaller repeat, with no new search, so it needn't be the lowest form at its coverage, and whether it would form wasn't calculated. Every cell was relaxed as a bicrystal with guests at one of its two boundaries, whose grains could part and slide, and then between perfect crystals as the clean one was. The guests are an ordered array, and not a random one. The dilute guest had no moment over 0.1 μB, so no cell has spin.", "tests": "On 15 ordered grain boundaries in 11 conductors, 25 Å of each crystal in the slab changed the resistance by at most 0.5%. Relaxing a region about 10 Å thicker around each of those boundaries changed its resistance by at most 2%. As a second code, SIESTA with TBtrans repeated 200 of our smaller ordered boundaries in PBEsol, on the same structures and by the same formula. Of those, 95 had a guest, and 183 were drawn at random. It gave no result on 2 more. Our DFT code's whole resistance differed from SIESTA's by a median 1.3%, and by at most 20%. In seven null tests, in which the guest was the host's own atom in a shaken supercell, the resistance came within 1.5% of the clean boundary's, and our margin for a real change is twice that. Without the refined run, what the guests add in the main method moved by a median 0.2% of the clean boundary's resistance, and by at most 3%, in 51 cells of 19 cases. A null test at copper's coherent twin was then 3.6% off, so without that run the margin is 7% at a boundary that reflects under a tenth.", "lab_check": "We found no usable measurement of what a known amount of an impurity adds to a boundary's resistance. On elemental metals' clean boundaries this method missed its lab check, as in earlier studies, since real polycrystals resisted up to several times as much.", "the_dilute_site": {"about": "In r²SCAN, PBEsol and RPBE, on r²SCAN's structures, scaled to each method's lattice, at a fixed length and at 0 K. A negative energy favours the boundary over the guest's lowest site in the bulk. In 20 tests, twice the area moved such an energy by about 0.04 eV on average (3 to 6% of the mean size), and by 0.2 eV at most. The lab check above isn't of these energies.", "sort": "in place of Ru", "distance_from_the_boundary's_plane_A": 1.12}, "by_coverage": [{"guests_per_nm2": 0.75, "guests'_spacing_along_their_rows_and_between_those_A": [12.4, 10.8], "doubts": ["Some of these results are doubtful; see the notes after them."], "results": {"r²SCAN": {"specific_resistance_fOhm_m2": 0.633, "conductance_per_fOhm_m2": 0.8157, "perfect_crystal's_ballistic_conductance_per_fOhm_m2": 1.69, "percent_of_channels_reflected": 51.6, "percent_that_must_reflect_for_want_of_a_channel_at_the_same_wavevector_of_this_cell": 2.0, "program's_estimate_of_the_k_sum's_error_in_the_conductance_percent": 0.7}, "PBEsol": {"specific_resistance_fOhm_m2": 0.631, "conductance_per_fOhm_m2": 0.8148, "perfect_crystal's_ballistic_conductance_per_fOhm_m2": 1.68, "percent_of_channels_reflected": 51.4, "percent_that_must_reflect_for_want_of_a_channel_at_the_same_wavevector_of_this_cell": 2.0, "program's_estimate_of_the_k_sum's_error_in_the_conductance_percent": 0.7}, "LAK": {"specific_resistance_fOhm_m2": 0.639, "conductance_per_fOhm_m2": 0.8134, "perfect_crystal's_ballistic_conductance_per_fOhm_m2": 1.69, "percent_of_channels_reflected": 52.0, "percent_that_must_reflect_for_want_of_a_channel_at_the_same_wavevector_of_this_cell": 3.0, "program's_estimate_of_the_k_sum's_error_in_the_conductance_percent": 0.7}}, "clean_boundary's_specific_resistance_fOhm_m2": {"r²SCAN": 0.627, "PBEsol": 0.625, "LAK": 0.633}, "added_resistance_fOhm_m2": {"r²SCAN": 0.005, "PBEsol": 0.006, "LAK": 0.006}, "added_as_percent_of_the_clean": {"r²SCAN": 1, "PBEsol": 1, "LAK": 1}, "agreement": "The change is within our margin of 3% in every method.", "in_r²SCAN": {"guest's_neighbours_within_1.25_times_its_shortest_bonds_A": {"Ru": [2.51, 2.67, 2.69, 2.72, 2.73, 2.78, 2.78, 2.79, 2.8, 2.81, 3.17]}, "widening_over_the_clean_boundary_A": 0.02, "grains'_slide_from_the_start_A": 0.09, "largest_change_in_a_distance_under_3.5_A_from_the_start_A": 0.07, "guest's_Bader_charge_e": -0.11}, "notes_on_the_results": {"doubts": ["In r²SCAN and PBEsol and LAK this cell or the clean one lacks the second, refined self-consistent run, so their difference is less sure."]}}, {"guests_per_nm2": 2.26, "guests'_spacing_along_their_rows_and_between_those_A": [7.2, 6.2], "doubts": ["Some of these results are doubtful; see the notes after them."], "results": {"r²SCAN": {"specific_resistance_fOhm_m2": 0.677, "conductance_per_fOhm_m2": 0.7872, "perfect_crystal's_ballistic_conductance_per_fOhm_m2": 1.69, "percent_of_channels_reflected": 53.3, "percent_that_must_reflect_for_want_of_a_channel_at_the_same_wavevector_of_this_cell": 4.0, "program's_estimate_of_the_k_sum's_error_in_the_conductance_percent": 0.6}, "PBEsol": {"specific_resistance_fOhm_m2": 0.677, "conductance_per_fOhm_m2": 0.7853, "perfect_crystal's_ballistic_conductance_per_fOhm_m2": 1.68, "percent_of_channels_reflected": 53.2, "percent_that_must_reflect_for_want_of_a_channel_at_the_same_wavevector_of_this_cell": 4.0, "program's_estimate_of_the_k_sum's_error_in_the_conductance_percent": 0.7}, "LAK": {"specific_resistance_fOhm_m2": 0.683, "conductance_per_fOhm_m2": 0.7856, "perfect_crystal's_ballistic_conductance_per_fOhm_m2": 1.69, "percent_of_channels_reflected": 53.6, "percent_that_must_reflect_for_want_of_a_channel_at_the_same_wavevector_of_this_cell": 4.0, "program's_estimate_of_the_k_sum's_error_in_the_conductance_percent": 0.6}}, "clean_boundary's_specific_resistance_fOhm_m2": {"r²SCAN": 0.627, "PBEsol": 0.625, "LAK": 0.633}, "added_resistance_fOhm_m2": {"r²SCAN": 0.05, "PBEsol": 0.052, "LAK": 0.049}, "added_as_percent_of_the_clean": {"r²SCAN": 8, "PBEsol": 8, "LAK": 8}, "agreement": "All 3 methods with a value have it raise the resistance, by 8%.", "in_r²SCAN": {"guest's_neighbours_within_1.25_times_its_shortest_bonds_A": {"Ru": [2.51, 2.68, 2.7, 2.7, 2.76, 2.78, 2.78, 2.8, 2.81, 2.81, 3.21]}, "widening_over_the_clean_boundary_A": 0.06, "grains'_slide_from_the_start_A": 0.56, "largest_change_in_a_distance_under_3.5_A_from_the_start_A": 0.64, "guest's_Bader_charge_e": -0.1}, "notes_on_the_results": {"doubts": ["From its start at the searched site the grains slid by 0.6 Å, and neighbours' distances changed by up to 0.6 Å. So the boundary has changed its form, and the added resistance includes that.", "In r²SCAN and PBEsol and LAK this cell or the clean one lacks the second, refined self-consistent run, so their difference is less sure."]}}], "the_boundary": {"about": "In r²SCAN, for the clean boundary in the periodic bicrystal. A bond joins atoms within 3.24 Å. An atom is disturbed if its neighbours lie, as a root mean square, over a tenth of the shortest bond from their places in either grain.", "lattice_constants_A": [2.704, 2.704, 4.262], "energy_J_m2": 1.159, "excess_volume_A3_per_A2": 0.14, "repeat's_area_A2": 44.3, "the_boundary's_plane_is": "no mirror or glide plane", "disturbed_atoms_per_nm2": 31.6, "net_bonds_missing_per_nm2": 6.8, "shortest_distances_A": {"bicrystal": {"Ru–Ru": 2.48}, "bulk": {"Ru–Ru": 2.64}}}, "structure_at_2.26_guests_per_nm2": {"guest's_place_among_the_atoms_between_counted_from_0": 24, "repeat_in_the_plane_A": [[6.1959, -3.5772, 0.0], [6.1959, 3.5772, 0.0]], "lower_crystal": {"fills_the_heights_below_A": 4.334, "vectors_A": [[2.6554, -0.511, 0.0], [-0.8851, 2.5551, 0.0], [0.0, 0.0, 4.2623]], "atoms_A": [["Ru", -3.479, 4.89, 5.4], ["Ru", -2.299, 3.868, 7.531]]}, "atoms_between_A": [["Ru", 2.72, 1.316, 5.418], ["Ru", 8.026, 0.295, 5.411], ["Ru", 7.143, 2.846, 5.404], ["Ru", 6.261, -1.753, 5.412], ["Ru", 5.374, 0.803, 5.402], ["Ru", 10.685, -0.22, 5.412], ["Ru", 3.601, -1.241, 5.403], ["Ru", 4.786, -2.257, 7.54], ["Ru", 7.449, -2.775, 7.55], ["Ru", 9.2, -0.722, 7.548], ["Ru", 6.551, -0.228, 7.547], ["Ru", 3.892, 0.292, 7.55], ["Ru", 8.332, 1.824, 7.556], ["Ru", 5.667, 2.336, 7.554], ["Ru", 5.374, 0.772, 9.621], ["Ru", 7.166, 2.848, 9.637], ["Ru", 10.666, -0.201, 9.64], ["Ru", 6.276, -1.762, 9.65], ["Ru", 7.992, 0.307, 9.658], ["Ru", 3.606, -1.234, 9.68], ["Ru", 2.733, 1.336, 9.691], ["Ru", 4.788, -2.203, 11.745], ["Ru", 9.141, -0.678, 11.767], ["Ru", 7.507, -2.753, 11.778], ["Ag", 5.654, 2.292, 11.81], ["Ru", 3.79, 0.227, 11.825], ["Ru", 6.564, -0.313, 11.83], ["Ru", 8.423, 1.817, 11.852], ["Ru", 2.297, -0.328, 14.071], ["Ru", 7.593, 0.63, 14.103], ["Ru", 6.711, -1.853, 14.092], ["Ru", 5.032, 0.146, 14.109], ["Ru", 10.237, 1.144, 14.139], ["Ru", 9.402, -1.41, 14.144], ["Ru", 5.868, 2.746, 14.271], ["Ru", 5.245, -1.378, 16.216], ["Ru", 7.914, -0.878, 16.217], ["Ru", 6.157, 1.164, 16.233], ["Ru", 10.551, -0.358, 16.234], ["Ru", 8.79, 1.699, 16.245], ["Ru", 3.489, 0.646, 16.247], ["Ru", 0.856, 0.172, 16.253], ["Ru", 7.624, 0.662, 18.351], ["Ru", 2.311, -0.357, 18.36], ["Ru", 10.269, 1.178, 18.36], ["Ru", 4.968, 0.154, 18.356], ["Ru", 6.729, -1.883, 18.353], ["Ru", 9.388, -1.386, 18.364], ["Ru", 5.852, 2.714, 18.368], ["Ru", 10.569, -0.355, 20.486], ["Ru", 8.799, 1.688, 20.504], ["Ru", 0.835, 0.157, 20.497], ["Ru", 5.26, -1.378, 20.498], ["Ru", 3.489, 0.665, 20.502], ["Ru", 7.913, -0.867, 20.496], ["Ru", 6.146, 1.175, 20.493]], "upper_crystal": {"fills_the_heights_above_A": 21.562, "vectors_A": [[2.6554, 0.511, 0.0], [-1.7702, 2.0441, 0.0], [0.0, 0.0, 4.2623]], "atoms_A": [["Ru", -1.821, 6.8, 16.235], ["Ru", -0.346, 6.289, 18.366]]}}, "run_times": ["r²SCAN relaxation between two leads, in our DFT code (105 atoms): 12 s on one H200.", "r²SCAN relaxation of a bicrystal and its third vector, in our DFT code, 4 runs (84 to 252 atoms): 40 to 395 s each on 32 vCPUs (AMD EPYC, AMD EPYC 9755, Intel Xeon).", "r²SCAN relaxation between two leads, in our DFT code, 2 runs (105 to 315 atoms): 237 to 768 s each on 32 vCPUs (AMD EPYC).", "r²SCAN transmission in our DFT code, 2 runs (161 to 483 atoms): 102 to 996 s each on one H100.", "PBEsol transmission in our DFT code (483 atoms): 933 s on one H100.", "LAK transmission in our DFT code, 2 runs (161 to 483 atoms): 118 to 2,834 s each on one H100.", "PBEsol transmission in our DFT code, 2 runs (161 atoms): 869 to 2,798 s each on 32 vCPUs (AMD EPYC).", "r²SCAN transmission in our DFT code (161 atoms): 3,127 s on 32 vCPUs (AMD EPYC).", "LAK transmission in our DFT code (161 atoms): 3,928 s on 32 vCPUs (AMD EPYC)."]}